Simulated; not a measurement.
{"formula": "La5Rh2O12", "space_group": "C2/m", "property": "Bader charges", "method": {"name": "r²SCAN, with Bader's analysis of the density", "program": "our DFT code", "known_error": "In our tests on over 100 crystals, our DFT code's and VASP's mean charges of an element differed by 0.01 e in the median, and by about 0.3 e at most, in perchlorates, where our DFT code's match a calculation with all the electrons."}, "notes": ["Sites are numbered by element in the order of the structure's list, and are given only where an element's atoms differ by 0.05 e or more.", "A Bader charge is not an oxidation state: in a salt it's usually smaller, and in an alloy it also counts how the atoms share the space.", "Our own script averages the atoms' charges, and gives any maximum of the density on a bond between two like atoms of a non-metal or metalloid to those atoms.", "The remaining notes are on the crystal's structure and ground state.", "r²SCAN can choose the wrong magnetic order, or give one to a crystal that really has none."], "caution": "The crystal's structure or ground state is in some doubt; see the notes after the results.", "structure": {"cell": {"a": 12.885, "b": 6.112, "c": 7.705, "beta": 107.15}, "sites": [["La", "2a", 0, 0, 0], ["La", "4i", 0.3083, 0, 0.1437], ["La", "4i", 0.3067, 0, 0.6647], ["Rh", "4h", 0, 0.2453, 0.5], ["O", "4i", 0.0004, 0, 0.6668], ["O", "4i", 0.4989, 0, 0.6691], ["O", "8j", 0.1542, 0.2481, 0.0783], ["O", "8j", 0.1581, 0.2617, 0.5783]], "relaxed_in": "r²SCAN", "starting_structure": "a calculated one from the Alexandria database"}, "values": {"mean_charges_e": {"La": 2.16, "Rh": 1.7, "O": -1.18}, "charges_of_unlike_sites_e": {"La1": 2.19, "La2": 2.13, "La3": 2.17, "O1": -0.97, "O2": -1.07, "O3": -1.38, "O4": -1.15}, "mean_basin_volumes_Å3": {"La": 18.9, "Rh": 10.8, "O": 14.5}}, "ground_state": {"method": "r²SCAN", "program": "our DFT code", "energy_above_hull_meV_per_atom": 0, "magnetic_order": "antiferromagnetic"}, "notes_on_the_results": {"notes": ["The remaining notes are on the crystal's structure and ground state.", "Without a U, the gap in r²SCAN of a compound with moments on an open d shell can be several times too narrow.", "The ground state leaves out spin–orbit coupling, which is strong on Rh, and can change or remove the moments, and with them the order and any gap."]}, "run_times": {"this_property": ["Our DFT code, r²SCAN single point with Bader charges (38 atoms, 192 k-points, spin-polarised): 4.2 min on 16 vCPUs (AMD EPYC)."]}}